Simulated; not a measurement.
{"formula": "Ba2ZnF8", "space_group": "C2/m", "property": "band gap", "method": {"name": "HSE06, without phonons or spin–orbit coupling", "program": "dft", "known_error": "We have no test on such magnets, and in our tests on 44 magnetic insulators of 3d metals HSE06 missed the measured gap by 0.7 eV on average."}, "notes": ["Whether the gap is direct is judged in the zone of the magnetic cell, which is twice as large as the crystal's primitive cell and folds its bands.", "The remaining notes are on the crystal's structure and ground state.", "r²SCAN can choose the wrong magnetic order, or give one to a crystal that really has none."], "structure": {"cell": {"a": 14.852, "b": 4.562, "c": 5.09, "beta": 110.14}, "sites": [["Ba", "4i", 0.3334, 0, 0.3263], ["Zn", "2a", 0, 0, 0], ["F", "4i", 0.0803, 0, 0.3698], ["F", "4i", 0.1126, 0, 0.9168], ["F", "4i", 0.2698, 0, 0.757], ["F", "4i", 0.4979, 0, 0.1854]], "relaxed_in": "r²SCAN", "starting_structure": "a calculated one from the Alexandria database"}, "values": {"band_gap_eV": 1.99, "gap_type": "direct", "least_direct_gap_eV": 1.99, "sizes_of_the_largest_moments_within_atomic_spheres_μB": {"F": 0.47, "Zn": 0.28}}, "ground_state": {"method": "r²SCAN", "program": "dft", "energy_above_hull_meV_per_atom": 60, "band_gap_eV": 0.76, "magnetic_order": "antiferromagnetic"}, "run_times": {"this_property": ["HSE06 single point with band energies (22 atoms, 25 k-points, bands at 7 k-points, spin-polarised): 47 s on 16 vCPUs (AMD EPYC)."]}}